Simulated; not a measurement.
{"formula": "B5H9", "space_group": "I4mm", "property": "electric field gradients and quadrupole couplings", "method": {"name": "r²SCAN+rVV10", "program": "dft", "known_error": "In our tests on 74 crystals, 83 quadrupole couplings of various elements lay typically 10% from the measured ones, and within 25% four times in five, though small ones can be far off."}, "notes": ["The gradients are for atoms at rest. Vzz is the tensor's principal value of largest size. A coupling is the size of eQVzz/h, for the isotope's tabulated quadrupole moment Q (Stone, IAEA, INDC(NDS)-0833, 2021). A site's number counts its element's sites in the structure's order.", "Our tests had no ²H.", "The remaining notes are on the crystal's structure and ground state.", "In a crystal of molecules, the gap in r²SCAN+rVV10 was typically 35 to 45% narrower than by G₀W₀ in our tests."], "values": {"sites": {"B1": {"Vzz_1e21_V_per_m2": -0.47, "asymmetry": 0.0, "Vzz_axis": "along c (towards a neighbouring H)", "isotope": "11B", "quadrupole_coupling_size_MHz": 0.463, "highest_NQR_line_MHz": 0.231}, "B2": {"Vzz_1e21_V_per_m2": -1.95, "asymmetry": 0.5, "Vzz_axis": "at 24° to the line to its nearest atom, an H", "isotope": "11B", "quadrupole_coupling_size_MHz": 1.91, "highest_NQR_line_MHz": 0.996}, "H1": {"Vzz_1e21_V_per_m2": 2.18, "asymmetry": 0.0, "isotope": "2H", "quadrupole_coupling_size_MHz": 0.151, "highest_NQR_line_MHz": 0.113}, "H2": {"Vzz_1e21_V_per_m2": -0.97, "asymmetry": 0.02, "isotope": "2H", "quadrupole_coupling_size_MHz": 0.067, "highest_NQR_line_MHz": 0.051}, "H3": {"Vzz_1e21_V_per_m2": 2.07, "asymmetry": 0.06, "isotope": "2H", "quadrupole_coupling_size_MHz": 0.143, "highest_NQR_line_MHz": 0.109}}}, "structure": {"cell": {"a": 7.02, "c": 5.179}, "sites": [["B", "2a", 0, 0, 0], ["B", "8d", 0.1799, 0, 0.2167], ["H", "2a", 0, 0, 0.7717], ["H", "8c", 0.1359, 0.1359, 0.3901], ["H", "8d", 0.3472, 0, 0.1902]], "relaxed_in": "r²SCAN+rVV10", "starting_structure": "a measured one from the Crystallography Open Database"}, "ground_state": {"method": "r²SCAN+rVV10", "program": "dft", "energy_above_hull_meV_per_atom": 33, "magnetic_order": "none"}, "notes_on_the_results": {"notes": ["By Löwdin's projections, B1's p orbital along the axis of Vzz holds 0.97 electrons, and the two across it 0.77 each on average; B2's p orbital along the axis of Vzz holds 0.99 electrons, and the two across it 0.70 each on average. These counts move charge from anions to cations, so they compare only between sites with like neighbours, and to about 0.03 electron. In our tests such counts followed large changes of a gradient, but not always those of about 10%.", "The remaining notes are on the crystal's structure and ground state.", "Its volume ends 7% smaller than in the measured structure from which it began. The calculation leaves out thermal and zero-point expansion."]}, "run_times": {"this_property": ["r²SCAN+rVV10 single point with electric field gradients (14 atoms, 7×7×7 k-mesh): 11 s on 4 vCPUs (AMD EPYC).", "r²SCAN+rVV10 single point (14 atoms, 7×7×7 k-mesh): 14 s on 4 vCPUs (AMD EPYC).", "Together these used 1.7 vCPU-minutes."]}}